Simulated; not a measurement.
{"formula": "Nb2FeRh9", "space_group": "P4/mmm", "property": "Bader charges", "method": {"name": "r²SCAN, with Bader's analysis of the density", "program": "our DFT code", "known_error": "In our tests on over 100 crystals, our DFT code's and VASP's mean charges of an element differed by 0.01 e in the median, and by about 0.3 e at most, in perchlorates, where our DFT code's match a calculation with all the electrons."}, "notes": ["Sites are numbered by element in the order of the structure's list, and are given only where an element's atoms differ by 0.05 e or more.", "A Bader charge is not an oxidation state: in a salt it's usually smaller, and in an alloy it also counts how the atoms share the space.", "Our own script averages the atoms' charges, and gives any maximum of the density on a bond between two like atoms of a non-metal or metalloid to those atoms.", "Electrons between the atoms, as in an electride, count as an atom's unless the density has a maximum there.", "The remaining notes are on the crystal's structure and ground state.", "r²SCAN puts the magnetic metals Cr, Fe and Co too low in energy beside many of their compounds, so one that has been made can seem unstable, most of all where that element is among its competing phases.", "r²SCAN can give a metal moments that are too large, or that the real one lacks, and can choose the wrong order."], "caution": "The crystal's structure or ground state is in some doubt; see the notes after the results.", "structure": {"cell": {"a": 3.845, "c": 11.487}, "sites": [["Nb", "2g", 0, 0, 0.3289], ["Fe", "1a", 0, 0, 0], ["Rh", "1c", 0.5, 0.5, 0], ["Rh", "2e", 0, 0.5, 0.5], ["Rh", "2h", 0.5, 0.5, 0.3324], ["Rh", "4i", 0, 0.5, 0.1635]], "relaxed_in": "r²SCAN", "starting_structure": "a calculated one from the Alexandria database"}, "values": {"mean_charges_e": {"Nb": 1.51, "Fe": 0.77, "Rh": -0.42}, "charges_of_unlike_sites_e": {"Rh1": -0.29, "Rh2": -0.48, "Rh3": -0.48, "Rh4": -0.39}, "mean_basin_volumes_Å3": {"Nb": 11.8, "Fe": 10.2, "Rh": 15.1}}, "ground_state": {"method": "r²SCAN", "program": "our DFT code", "energy_above_hull_meV_per_atom": 12, "magnetic_order": "ferromagnetic", "kind_of_order_is_decided_in_this_method": false}, "notes_on_the_results": {"notes": ["The remaining notes are on the crystal's structure and ground state.", "The magnetic order is undecided, since the lowest states are too close to rank with confidence."]}, "run_times": {"this_property": ["Our DFT code, r²SCAN single point with Bader charges (12 atoms, 648 k-points, spin-polarised): 28 s on 16 vCPUs (AMD EPYC)."]}}